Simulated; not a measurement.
{"formula": "KCdSbCl6", "space_group": "P312", "property": "effective masses", "method": {"name": "r²SCAN+rVV10 without spin–orbit coupling or phonons, as the bare bands' conductivity masses, averaged over each edge's carriers at 300 K", "program": "The DFT code and BoltzTraP2 26.3.1", "known_error": "We have no test on bands as narrow as its holes', whose masses depend strongly on the functional, and whose real carriers often hop as small polarons, while in our tests the electrons' masses of 12 semiconductors were 8% off HSE06's."}, "notes": ["A carrier's mass is the harmonic mean over directions.", "The distance to the next band is the least at one k-point, among the states within 0.1 eV of the edge.", "Spin–orbit coupling on its heavy atoms can change the masses markedly.", "Coordinates of k are in the reciprocal axes of the conventional cell.", "The remaining notes are on the crystal's structure and ground state.", "The gap of a halide in r²SCAN+rVV10 is typically 25 to 35% too narrow, by our tests.", "With spin–orbit coupling a gap in r²SCAN+rVV10 is usually too narrow, so it needn't be nearer the real one than the gap without."], "caution": "Some of these results are doubtful; see the notes after them.", "structure": {"cell": {"a": 6.86, "c": 6.568}, "sites": [["K", "1a", 0, 0, 0], ["Cd", "1d", "1/3", "2/3", 0.5], ["Sb", "1f", "2/3", "1/3", 0.5], ["Cl", "6l", 0.0037, 0.3706, 0.2698]], "relaxed_in": "r²SCAN+rVV10", "starting_structure": "a calculated one from the Alexandria database"}, "values": {"electron_mass_mₑ": 1.4, "electron_masses_by_direction_mₑ": {"in the ab plane": 1.4, "along c": 1.3}, "electron_density_of_states_mass_mₑ": 2.4, "effective_density_of_conduction_states_at_300_K_per_cm3": 9.1e+19, "conduction_bottom_at": "near k = (0.67, −0.33, 0.19)", "distance_to_the_next_conduction_band_eV": 0.23, "hole_mass_mₑ": 6.1, "hole_masses_by_direction_mₑ": {"in the ab plane": 9.3, "along c": 3.6}, "hole_density_of_states_mass_mₑ": 10, "effective_density_of_valence_states_at_300_K_per_cm3": 8.2e+20, "valence_top_at": "A", "distance_to_the_next_valence_band_eV": 1.11}, "ground_state": {"method": "r²SCAN+rVV10", "program": "dft", "energy_above_hull_meV_per_atom": 40, "magnetic_order": "none"}, "notes_on_the_results": {"notes": ["The valence band comes within 0.02 eV of its top at a point near k = (0.67, −0.33, 0.19) too.", "HSE06 puts the conduction bottom at A, so the electrons' masses may differ from these."]}, "run_times": {"this_property": ["r²SCAN+rVV10 single point with band energies, 3 runs (9 atoms, 4×4×4 k-mesh): from 6 s (bands at 1 k-point) to 36 s (bands at 37 k-points) on 4 vCPUs, summing to 52 s.", "r²SCAN+rVV10 single point with band energies, 3 runs (9 atoms, 4×4×4 k-mesh): from 14 s (bands at 175 k-points) to 47 s (bands at 320 k-points) on 16 vCPUs (Intel Xeon), summing to 82 s.", "BoltzTraP2, band interpolation and Boltzmann transport (9 atoms, 4 bands, 224 irreducible k-points): 4 s on 4 vCPUs (Intel Xeon).", "Together these used 26 vCPU-minutes."]}}